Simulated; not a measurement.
{"formula": "Cd2Sn2Sb3P", "space_group": "C2", "property": "surface energy and work function", "of": {"face": "(0 0 1)", "termination": "half a plane of Sb, with Cd at 0.91 Å beneath it as cut"}, "method": {"name": "r²SCAN+rVV10 on a slab", "program": "dft", "known_error": "In our r²SCAN tests, work functions were 0.2 eV too low on average and up to 0.7 (37 faces of 16 crystals), and five elements' mean surface energies within 21% of measurement; compounds' are untested."}, "notes": ["The surface stress is rough: in our test on one face of a metal, it went from 0.8 to 1.9 N/m with the mesh and the thickness.", "The cut leaves half of one plane on each side, and a face that ends in a whole plane can have very different values.", "The cut breaks 6.7 Cd–Sb (2.81 to 2.84 Å) and 2.2 Sn–Sb (2.83 Å) bonds per nm², for the two new faces together.", "The slab is bare and stoichiometric. A learned potential (PET-OMat) chose its cut and starting positions, from which r²SCAN+rVV10 relaxed it. A reconstruction may have been missed, and no other thickness was tried.", "The values leave out spin–orbit coupling."], "caution": "Some of these results are doubtful; see the notes after them.", "structure": {"cell": {"a": 13.976, "b": 6.402, "c": 6.34, "beta": 116.14}, "sites": [["Cd", "4c", 0.1145, 0, 0.841], ["Sn", "4c", 0.121, 0.4638, 0.3845], ["Sb", "2a", 0, 0.7268, 0], ["Sb", "4c", 0.2497, 0.7253, 0.758], ["P", "2b", 0, 0.2407, 0.5]], "relaxed_in": "r²SCAN+rVV10", "starting_structure": "a calculated one from the Open Quantum Materials Database", "slab": {"atoms": 48, "thickness_A": 17.1, "surface_cell": {"a": 6.4, "b": 13.98, "gamma": 90.0}}}, "values": {"surface_energy_J_per_m2": 0.57, "work_function_eV": null, "tensile_surface_stress_averaged_over_directions_N_per_m": 1.5, "outer_atoms_move_out_from_slab_middle_A": {"Sb": -0.18}}, "ground_state": {"method": "r²SCAN+rVV10", "program": "dft", "energy_above_hull_meV_per_atom": 17, "magnetic_order": "none"}, "notes_on_the_results": {"notes": ["The crystal has next to no gap, but the slab has one of 0.51 eV, and its Fermi level is taken at the middle of that. So its levels are unreliable, and aren't given as values.", "Relaxing forms new Cd–Sn bonds of 2.86 Å.", "It moves Cd atoms by up to 2.1 Å, so the values are of a face that has rearranged, and may no longer end as it was cut.", "Another cut of this face gives 0.62 J/m², as the mean of its two sides.", "Another cut of this face gives 0.67 J/m², as the mean of its two sides.", "The remaining notes are on the crystal's structure and ground state.", "In r²SCAN+rVV10, a gap as narrow as this crystal's is often half the real one, or less."]}, "run_times": {"this_property": ["The learned potential PET-OMat, first guess at the structure, which DFT may not use (8 atoms): 13 s on 4 vCPUs (Intel Xeon).", "The learned potential PET-OMat, screening and relaxations of candidate slabs, 4 runs (at most 112 atoms): from 48 s (1 face) to 7.3 min (15 faces) on 16 vCPUs, summing to 9.8 min.", "r²SCAN+rVV10 relaxation in a fixed cell, 6 runs (cell with vacuum): from 80 s (32 atoms, 18 k-points, 5 steps) to 9.0 min (48 atoms, 18 k-points, 16 steps) on 16 vCPUs (AMD EPYC), summing to 22 min.", "r²SCAN+rVV10 single point, 9 runs: from 62 s (8 atoms, 864 k-points) to 3.4 min (48 atoms, 36 k-points, cell with vacuum) on 16 vCPUs, summing to 16 min.", "r²SCAN+rVV10 single point (8 atoms, 864 k-points): 2.8 min on 4 vCPUs (Intel Xeon 6975P-C).", "r²SCAN+rVV10 single point with band energies, 2 runs (bands at 14 k-points, cell with vacuum): 99 s (32 atoms, 45 k-points) and 3.8 min (48 atoms, 36 k-points) on 16 vCPUs (AMD EPYC).", "Together these used 14 vCPU-hours.", "These runs were for 6 cuts of its faces together."]}}